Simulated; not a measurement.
{"formula": "CuNiF6", "space_group": "R-3", "property": "surface energy and band edges", "of": {"face": "(1 0 -1 1)", "terminations": ["half a plane of Ni, with F at 0.50 Å beneath it as cut", "half a plane of Ni, with F at 0.50 Å beneath it as cut"]}, "method": {"name": "r²SCAN+U (U = 2.4 eV on Ni) on a slab", "program": "dft"}, "notes": ["Those differ slightly, which adds to the error of any difference between the runs, and can by itself fail a check.", "The cut leaves half of one plane on each side, and a face that ends in a whole plane can have very different values.", "The cut breaks 13.5 Ni–F (1.89 Å) bonds per nm², for the two new faces together.", "The slab's two sides end in the same planes, but their atoms may lie differently, so its energy and stress are their means, and any pair of numbers has one for each.", "In the slab, the orbitals that have a U started from the crystal's own filling. The free atoms were slightly shaken. The outer ions' other fillings weren't searched, and one may lie lower.", "The slab is bare and stoichiometric. A learned potential (PET-OMat) chose its cut and starting positions, from which r²SCAN+U relaxed it.", "The remaining notes are on the crystal's structure and ground state.", "r²SCAN+U can choose the wrong magnetic order, or give one to a crystal that really has none."], "caution": "The crystal's structure or ground state is in some doubt; see the notes after the results.", "structure": {"cell": {"a": 4.894, "c": 12.991}, "sites": [["Cu", "3a", 0, 0, 0], ["Ni", "3b", 0, 0, 0.5], ["F", "18f", -0.0011, 0.3724, 0.2499]], "relaxed_in": "r²SCAN+U (U = 2.4 eV on Ni)", "starting_structure": "a calculated one from the Materials Cloud three-dimensional crystals database, as copied in the data set Massive Atomic Diversity", "slab": {"atoms": 48, "thickness_A": 12.1, "surface_cell": {"a": 4.89, "b": 9.11, "gamma": 90.0}}}, "values": {"mean_surface_energy_J_per_m2": null, "ionisation_energy_eV": null, "electron_affinity_eV": null}, "ground_state": {"method": "r²SCAN+U", "program": "dft", "energy_above_hull_meV_per_atom": 21, "magnetic_order": "ferrimagnetic", "kind_of_order_is_decided_in_this_method": false}, "notes_on_the_results": {"notes": ["The slab, or the cell that it's set against, may not have kept the crystal's state of spins and orbitals, since the slab has under a quarter of that cell's gap. More than 3.5 Å below the face, neighbouring atoms move 0.6 Å against each other as the slab relaxes, so it may no longer be a piece of this crystal. So its figures are unreliable, and none is given as a value.", "The remaining notes are on the crystal's structure and ground state.", "The crystal has moments on Cu, which has no U, and in our tests on such compounds the gap in r²SCAN+U was typically a third of HSE06's."], "on_the_method": {"known_error": "None applies, since it gives no value."}}, "run_times": {"this_property": ["The learned potential PET-OMat, first guess at the structure, which DFT may not use (8 atoms): 12 s on 4 vCPUs (AMD EPYC).", "The learned potential PET-OMat, screening and relaxations of candidate slabs, 3 runs (at most 96 atoms): from 57 s (1 face) to 5.9 min (14 faces) on 16 vCPUs (AMD EPYC), summing to 8.3 min.", "r²SCAN+U single point, 17 runs (spin-polarised): from 11 s (16 atoms, 90 k-points) to 47 min (40 atoms, 132 k-points, cell with vacuum) on 16 vCPUs (AMD EPYC), summing to 1.7 h.", "r²SCAN+U single point, 5 runs (spin-polarised): from 13 s (8 atoms, 150 k-points) to 52 s (16 atoms, 90 k-points) on 4 vCPUs (AMD EPYC), summing to 2.3 min.", "r²SCAN+U relaxation in a fixed cell, 12 runs (spin-polarised): from 13 s (8 atoms, 150 k-points, 5 steps) to 5.5 min (48 atoms, 32 k-points, cell with vacuum, 6 steps) on 16 vCPUs (AMD EPYC), summing to 25 min.", "r²SCAN+U single point (40 atoms, 20 k-points, spin-polarised, cell with vacuum): 26 min on 16 vCPUs (AMD EPYC).", "r²SCAN+U single point with band energies (40 atoms, 36 k-points, bands at 38 k-points, spin-polarised, cell with vacuum): 2.7 min on 16 vCPUs (AMD EPYC).", "r²SCAN+U single point with band energies (8 atoms, 98 k-points, bands at 1 k-point, spin-polarised): 8 s on 4 vCPUs (AMD EPYC).", "HSE06 single point with band energies, 3 runs (8 atoms, 98 k-points, spin-polarised): from 2.2 min (bands at 2 k-points) to 9.1 min (bands at 1 k-point) on 16 vCPUs (AMD EPYC), summing to 19 min.", "PBEsol+U single point, 6 runs (8 atoms, 3×3×3 k-mesh, spin-polarised): 4 to 32 s each on 4 vCPUs (AMD EPYC), summing to 87 s.", "PBEsol+U search for the lowest filling of the orbitals (8 atoms, 3×3×3 k-mesh, spin-polarised, light settings): 56 s on 4 vCPUs (AMD EPYC).", "HSE06 single point (24 atoms, 16 k-points, spin-polarised, cell with vacuum): 3.9 h on 16 vCPUs (AMD EPYC).", "Together these used 112 vCPU-hours.", "These runs were for 6 cuts of its faces together."]}}